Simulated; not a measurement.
{"step": "OH* → H* + O*", "face": "HfN(100)", "about": "Part of a network of reactions for the thermal atomic layer deposition of HfN on itself. The slab was cut from the crystal at rev-vdW-DF2's lattice (a = 4.529 Å), and is 6.9 Å thick, with its lowest 50% of atoms held and Hf and N outermost. In rev-vdW-DF2 it had the lowest surface energy of 6 endings with the film's own formula, of 6 low-index faces that aren't polar, each in its smallest cell. In rev-vdW-DF2's tests of this slab with Cl, CO and an adatom, a finer k-mesh than the energies' moved an energy of adsorption by up to 0.02 eV (1.1%), a wider cell (where the site was the same) by 0.01 eV (0.6%), and more held layers by 0.07 eV (3.0%), where the percentages are of those energies' mean size. Its low work function can bring the program's warning of density in the vacuum, but 7.5 Å more vacuum moved the energies of NH₃, NH₂ and Br by at most 0.001 eV (0.1% of their binding). Vibrations are taken on a rigid slab, so by the reduced mass the stretch of a bond to one of its N, other than H's, can be a quarter or more too low.", "method": "Plane-wave PAW DFT in our DFT code. rev-vdW-DF2 made the structures and vibrations, from starts that learned potentials proposed, and r²SCAN+rVV10, optB88-vdW and RPBE are single points on those structures. optB88-vdW is close kin to rev-vdW-DF2, so their agreement shows little, and RPBE has no dispersion, so it binds large fragments too weakly. A star marks what is adsorbed. Each fragment is alone in its cell on a clean face, where a film that grows is crowded and rough. Energies are electronic, with no zero-point energy unless they say so. The slab is Hf40N40, with its lowest 40 atoms held, in a cell of 1.03 nm² by 22.5 Å, with a dipole correction. Its k-mesh is 2×2 shifted for structures and 3×3 for energies, which are extrapolated from a Gaussian smearing of 0.2 eV. Each energy had a search for lower electronic states. rev-vdW-DF2's also tested for a magnet, and the other methods have spin only where it found one. Wavenumbers are with the slab held still, so by the reduced mass the stretch of a bond to one of its atoms is too low, by up to about half where that atom is much the lighter. Reactants and products are each at their lowest found, and apart, from runs that aren't among those timed here. Atoms count as bonded within 1.22 times the sum of their covalent radii plus 0.1 Å, and hollows of different stacking aren't told apart.", "search": "The learned potential PET-MAD began 18 scans and 40 guesses with the bonds half made, and refined the lowest, which it also tried at 24 other places. Another learned potential climbed from 32 copies of the lowest tops. DFT tried 4 of the lowest paths, and a lower one may exist. Moves between sites and conformers are taken to be faster than the step. One calculator jumped between all these structures, which is the likely cause of any warning on its trajectory's energy.", "known_errors": ["Against 15 barriers of small molecules on Ru, Rh, Ir and NiAl, derived from measurements (three are those of functionals that match molecular beams, one of them RPBE), the mean absolute error was 0.41 eV (46% of the mean size) in rev-vdW-DF2, 0.50 (55%) in r²SCAN+rVV10, 0.35 (39%) in optB88-vdW and 0.16 (18%) in RPBE. On average rev-vdW-DF2 put the 7 from the gas 0.56 eV (77%) too low, the 5 splittings on the surface 0.29 eV (31%) too low and the 3 recombinations 0.28 eV (22%) too high. In rev-vdW-DF2, 29 differences between them of over 0.2 eV (0.87 on average) were 58% off, and 86% had the right sign. So rev-vdW-DF2 missed our pass mark (0.2 eV and 25%, with differences under 50% off and 85% right in sign). RPBE met it. Trends between faces are barely tested. No measured case had a halogen, a precursor or a large ligand, or was on Mo or a silicide.", "A random 162 steps were searched again on PET-MAD alone, about three times as hard and from another seed. In rev-vdW-DF2 its top was over 0.1 eV lower (about 14% of a typical barrier) in 24, and that much higher in 11. Only 10 of the lower ones were converged saddles that lead to the products, and those were at most 0.5 eV lower.", "As a test of the program alone, VASP made r²SCAN+rVV10 single points on the same structures for 1099 steps of smaller fragments without spin. Its barriers differed from our DFT code's by a mean 0.004 eV (0.6% of their mean size), and by at most 0.03."], "outcome": "The top is a saddle that was converged on DFT's forces, with a negative curvature along its mode. DFT relaxations from its two sides gave the structures before and after it. Those could stop at 0.05 eV/Å, so either may be a shelf and no true minimum.", "top_above_the_reactants_eV": {"rev-vdW-DF2": 1.45, "r²SCAN+rVV10": 1.47, "optB88-vdW": 1.49, "RPBE": 1.52, "range": "0.07 eV, 5% of their mean size (0.04 eV without RPBE)"}, "reaction_energy_eV": {"rev-vdW-DF2": 0.21, "r²SCAN+rVV10": -0.02, "optB88-vdW": 0.02, "RPBE": -0.01, "range": "0.23 eV, of values near zero (0.23 eV without RPBE)", "signs": "too near zero to tell"}, "rates": {"about": "By transition-state theory, at kT/h over the highest in free energy of the top and the two sides, with no tunnelling, diffusion or count of equivalent paths. Where two fragments meet, a constant is per site, and is to be multiplied by both coverages. The adsorbate's atoms vibrate harmonically on a rigid slab, with imaginary modes and those under 50 cm⁻¹ raised to that, which understates the entropy of what is loosely bound.", "°C": [200, 300, 400], "forward": {"rev-vdW-DF2_zero_point_change_to_the_top_eV": -0.05, "rev-vdW-DF2_prefactor_over_the_top_at_300_°C_per_s": "4.9e+11", "log10_rate_constant_per_s": {"rev-vdW-DF2": [-3.1, -0.6, 1.2], "r²SCAN+rVV10": [-3.3, -0.8, 1.0], "optB88-vdW": [-3.5, -0.9, 0.9], "RPBE": [-3.9, -1.2, 0.7], "range": [0.8, 0.6, 0.5], "range_without_RPBE": [0.4, 0.3, 0.3]}}, "backward": {"rev-vdW-DF2_zero_point_change_to_the_top_eV": 0.04, "rev-vdW-DF2_prefactor_over_the_top_at_300_°C_per_s": "2.1e+12", "log10_rate_constant_per_s": {"rev-vdW-DF2": [-1.4, 1.0, 2.7], "r²SCAN+rVV10": [-4.1, -1.2, 0.8], "optB88-vdW": [-3.7, -1.0, 1.0], "RPBE": [-4.5, -1.5, 0.5], "range": [3.1, 2.5, 2.2], "range_without_RPBE": [2.7, 2.2, 1.9]}}}, "in_rev-vdW-DF2": {"apart": {"OH*": "O to 1 Hf", "H*": "H to 1 Hf", "O*": "O to 1 Hf"}, "along_the_path": {"before": {"eV_against_the_top_on_the_structures_mesh": -1.46, "parting_O1–H2_Å": 0.96, "bonded": "O to 1 Hf"}, "top": {"eV_against_the_top_on_the_structures_mesh": 0.0, "parting_O1–H2_Å": 1.5, "bonded": "O to 1 Hf; H to 1 Hf and 1 N"}, "after": {"eV_against_the_top_on_the_structures_mesh": -0.02, "parting_O1–H2_Å": 1.82, "bonded": "O to 1 Hf; H to 1 Hf and 1 N"}}, "at_the_top": {"bonds_to_the_slab_Å": {"O1–Hf(s)": [1.88], "H2–N(s)": [1.15], "H2–Hf(s)": [2.13]}, "bader_charge_e": -0.71, "bader_charges_e": {"O1": -1.16, "H2": 0.45}, "work_function_eV": {"clean": 2.87, "with_it": 3.51}, "d_band_centre_of_the_bonded_atoms_when_clean_eV": 1.44, "largest_move_of_a_slab_atom_Å": 0.38, "wavenumbers_cm-1": "286i 141 625 827 974 1572", "structure_Å": "O1 0.00 0.00 1.94; H2 -0.54 -1.07 1.04; Hf(s) 0.35 0.68 0.22; N(s) -0.75 -1.50 -0.01"}}, "run_times": ["a search for a fragment's poses with the learned potential PET-MAD (82 atoms): 94 s on 16 vCPUs (AMD EPYC).", "a search for a step's saddles with the learned potential PET-MAD (82 atoms): 1,024 s on 16 vCPUs (Intel Xeon).", "rev-vdW-DF2 search for a saddle and its ends in our DFT code, with the learned potential PET-MAD choosing the steps, 2 runs (82 atoms): 701 to 2,639 s each on 16 vCPUs (Intel Xeon).", "rev-vdW-DF2 relaxation of a slab in our DFT code (80 atoms): 41 s on 16 vCPUs (AMD EPYC).", "rev-vdW-DF2 single point on a slab in our DFT code, with a search for lower electronic states, 3 runs (80 to 82 atoms): 29 to 487 s each on 16 vCPUs (AMD EPYC).", "r²SCAN+rVV10 single point on a slab in our DFT code, with a search for lower electronic states, 2 runs (80 to 82 atoms): 315 to 399 s each on 16 vCPUs (Intel Xeon).", "optB88-vdW single point on a slab in our DFT code, with a search for lower electronic states, 2 runs (80 to 82 atoms): 79 to 164 s each on 16 vCPUs (AMD EPYC, Intel Xeon).", "RPBE single point on a slab in our DFT code, with a search for lower electronic states, 2 runs (80 to 82 atoms): 48 to 51 s each on 16 vCPUs (AMD EPYC).", "searches for saddles and their ends with a learned potential, and not DFT (82 atoms): 13 s on one shared H100.", "rev-vdW-DF2 force constants of an adsorbate by finite differences in our DFT code (82 atoms): 429 s on 16 vCPUs (Intel Xeon)."]}